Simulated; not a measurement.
{"formula": "Mg4Ta2O9", "space_group": "P-3c1", "property": "point defect", "of": {"defect": "Li on Mg's site", "site": ["Mg", "4d", "1/3", "2/3", 0.3094]}, "method": {"name": "r²SCAN supercell at one k-point, searched from several starting structures in PBEsol, relaxed in VASP, given its energies by single points in our DFT code, corrected for its size, and set against HSE06's band edges, with VASP's changes of energy in a larger supercell of 270 atoms", "program": "VASP 6.6.1 for the supercells' structures, with our DFT code for their energies, our DFT code for the band edges and the permittivity, and pydefect 0.10.1 for the correction", "known_error": "Twenty-four acceptors' levels were 0.26 eV from measured ones on average, and mostly too deep, and localised holes were up to 0.8 eV too deep; formation energies were 0.5 eV off for Schottky and Frenkel pairs, nearly all in halides, and a like calculation of neutral oxygen vacancies was 0.8 eV off; those tests had no larger supercell, with which 21 acceptors' error fell from 0.22 to 0.16 eV. All those tests but the oxygen vacancies' had VASP's energies for the supercells, and not our DFT code's. The cells weren't relaxed again in our DFT code, which would usually change the energies only slightly. A capture's relaxation and emission peak are more sensitive to that."}, "notes": ["The remaining notes are on the crystal's structure and ground state.", "In a wide-gap oxide of Ti, V, Nb, Ta, Mo or W, the gap in r²SCAN is typically 0 to 15% below the measured edge of absorption, by our tests."], "caution": "Some of these results are doubtful; see the notes after them.", "values": {"host_band_gap_eV": 5.95, "stable_charges": [1, 0, -1], "transition_levels": [{"charges": "+1/0", "above_valence_band_eV": null, "below_conduction_band_eV": null}, {"charges": "0/-1", "above_valence_band_eV": 1.44, "below_conduction_band_eV": 4.51, "kind": "hole localised at the defect"}], "formation_energy_with_fermi_level_at_valence_band_top_eV": {"+2": 1.44, "+1": 1.36, "0": 1.65, "-1": 3.08}, "formation_energy_with_fermi_level_in_mid_gap_eV": 0.11, "growth_for_these_energies": {"favours_the_defect": "most", "chemical_potentials_from_elements_at_0_K_eV": {"Li": -2.93, "Mg": -4.89}, "in_equilibrium_with": ["O₂ gas at 1000 K and 1 bar", "solid Li₃TaO₄ from the Materials Project", "solid LiTaO₃ from the Materials Project"]}, "unpaired_electrons": {"+1": 0, "0": 1, "-1": 0}, "capture_of_a_carrier": {"charge_before": 0, "captures": "electron", "zero_phonon_line_eV": 4.51, "relaxation_energy_eV": 1.51, "mean_phonon_energy_meV": 62, "huang_rhys_factor": 24.2, "classical_barrier_to_nonradiative_capture_eV": 1.5, "emission_peak_if_radiative_eV": 3.01, "emission_width_at_300_K_eV": 0.79}}, "structure": {"cell": {"a": 5.156, "c": 14.03}, "sites": [["Mg", "4d", "1/3", "2/3", 0.0162], ["Mg", "4d", "1/3", "2/3", 0.3094], ["Ta", "4c", 0, 0, 0.1426], ["O", "6f", 0.2885, 0, 0.25], ["O", "12g", 0.0287, 0.3467, 0.9153]], "relaxed_in": "r²SCAN", "starting_structure": "a measured one from the Crystallography Open Database"}, "ground_state": {"method": "r²SCAN", "program": "our DFT code", "energy_above_hull_meV_per_atom": 0, "magnetic_order": "none"}, "notes_on_the_results": {"notes": ["Charges from +3 to −1 were calculated, in a supercell of 120 atoms whose images lie 10.3 Å apart. There, at one mean-value k-point, away from Γ, VASP relaxed 45 defect structures with PBEsol, and then, with r²SCAN, the best at each charge that the defect held. A relaxation stops, often at its first step in the second functional, once it is predicted to gain under 4 meV more in the first or 8 meV in the second, and that gain is counted. One that runs out of steps may have up to 50 meV left. The size correction (after Kumagai and Oba) uses a static permittivity of 11.4 to 12.9 by axis. Each of two sites of Mg had its own search through the charges. The numbers here are for the site Mg2, on which the defect costs least in r²SCAN, to within 0.05 eV, at a charge of 0.", "Aligned by the mean electrostatic potential, HSE06's valence-band top lies 0.79 eV below r²SCAN's, and its conduction-band bottom 0.33 eV above r²SCAN's, whose gap is 4.83 eV with the supercell's settings. These values leave out spin–orbit coupling, which narrows the ground state's gap by 0.06 eV. Unless it is said below, a deep level stays put while those edges move, so its depth changes by that edge's shift.", "The formation energies and levels are from single points in our DFT code with r²SCAN, at the same k-point, on the structures that VASP relaxed: the perfect cell's and the defect's at charges of +2, +1, 0 and −1, and also as the trapped hole distorts it. The elements' energies are our DFT code's too, as the chemical potentials are. The structures, the spins, the orbitals that decide which states count, the changes in the larger supercell and the relaxation that follows a capture are VASP's. So are r²SCAN's own gap and band edges above, and the energy by which the perfect crystal traps a carrier, which therefore compares only roughly with the energies here. Any other structure's energy is VASP's, plus the two codes' difference at the nearest of those charges.", "With r²SCAN, VASP also relaxed the states that are stable or nearly so in a larger supercell, of 270 atoms whose images lie 15.5 Å apart, and corrected them likewise. That changed their energies by 0.00 eV at +2, +0.03 eV at +1, +0.08 eV at 0 with the hole trapped and −0.02 eV at −1. The results include those changes, while the structures, the relaxation that follows a capture and any other state's energy are the first cell's. Counting from the valence-band top, the first cell alone gave (+1/0) unsettled at 0.24 eV; (0/−1) at 1.54 eV. A still larger cell might move (0/−1) by up to as much again, either way.", "The level (+1/0) isn't settled, since if the localised hole comes out too deep, it comes out too near the valence band. The crossing (+1/−1) doesn't depend on that, and lies 0.86 eV above the valence-band top. At the level (0/−1) the hole is localised on a pair of O that were 2.56 Å apart. Its energy is taken from the orbital that it empties, in the distorted cell with that orbital filled, since r²SCAN would spread it out, and moves with the valence-band top from r²SCAN to HSE06.", "At a charge of −1, it has 6 O at 1.98 to 2.41 Å, where Mg had 6 O at 2.02 to 2.19 Å. At a charge of +1, it has 5 O at 1.92 to 2.18 Å, where Mg had 6 O at 2.02 to 2.19 Å (of which 1 O is now 2.57 Å away), and lies 0.3 Å off the site, and one O atom has moved 1.0 Å off its site, and two O have formed a bond of 1.53 Å. At a charge of 0 the defect has the localised hole. It is shared by two O, which close from 2.56 to 2.29 Å and hold 52% and 37% of its orbital.", "At a charge of 0 the defect can capture an electron from the conduction-band bottom, which frees 4.51 eV. The atoms then move, by 2.5 amu^½ Å in mass-weighted distance, and give 1.51 eV to phonons, so the emission peaks at 3.01 eV. Of that relaxation, 0.34 eV is the correction for the cell's size, mostly for the ions' polarisation beyond it. The motion and its forces are only those within the cell. By the forces that set off that motion, the phonons' mean energy is 62 meV, and so the Huang–Rhys factor is 24. That makes the band 0.72 eV wide at half its height in the cold, and 0.79 eV at 300 K. The two states' parabolas cross 1.5 eV up, which is the classical barrier to capture without light. Any error in HSE06's gap passes into these energies. Stiff modes rule the phonons' mean energy, so the Huang–Rhys factor is a lower bound. The electron is taken from its band's edge, though by this method it first traps itself in this crystal, by 0.65 eV, which would lower the zero-phonon line by as much. In our tests in GaN, this method's emission peaks were 0.15 to 0.9 eV too low.", "The levels on the other site are only for information, and are from r²SCAN's energies in the first supercell, counted from HSE06's valence-band top. On Mg1 it costs 0.04 eV more in mid-gap, and has (+1/0) unsettled at 0.52 eV; (0/−1) at 1.19 eV.", "By this method a hole also traps itself in the perfect crystal, by 0.86 eV, so no more than the rest of its depth binds it to the defect.", "These numbers aren't settled, and are only for information. Counted from the valence-band top, the runs put the level (+1/0) at 0.29 eV.", "O₂ is taken as no richer than at 1000 K and 1 bar, and all else is at 0 K. With the Fermi level less than 2.87 eV below the conduction-band bottom its energy is below zero, so it would form until it had pushed the Fermi level back.", "This Li has no valence electron left to give once the defect's charge is −1, so at +1 the further holes are on the host's atoms. Only the nearest neighbours are listed, so longer bonds may be left out. An element's sites are numbered in the order in which the structure lists them. In such a compound of Ta, HSE06's gap may be too wide as well as too narrow, and the levels' depths err with it. The edges' error also passes into the formation energies of charged states, and of those with a shallow or localised carrier."]}, "run_times": {"this_property": ["Our DFT code, HSE06 single point with band energies (30 atoms, 36 k-points, bands at 3 k-points): 1.7 min on 16 vCPUs (AMD EPYC).", "Our DFT code, r²SCAN single point with band energies (30 atoms, 72 k-points, bands at 4 k-points): 19 s on 4 vCPUs (Intel Xeon 6975P-C).", "Our DFT code, r²SCAN DFPT Γ-point phonons, permittivity and Born charges with their ground state (30 atoms, 36 k-points, further k-points of its own for the field's response): 61 s on 16 vCPUs (AMD EPYC).", "pydefect, finite-size charge corrections, 62 runs: 2 to 5 s each on 4 vCPUs, summing to 2.7 min.", "Our DFT code, r²SCAN single point, 6 runs (120 atoms, 1 k-point): from 21 s to 2.1 min (spin-polarised) on 4 vCPUs (Intel Xeon), summing to 6.3 min.", "Our DFT code, r²SCAN single point with band energies (30 atoms, 72 k-points, bands at 14 k-points): 18 s on 4 vCPUs (Intel Xeon).", "Its runs, timed or not, include those on the perfect crystal, and any on an element, but not those behind its hull of competing phases."]}}